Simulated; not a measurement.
{"material": "amorphous Fe₄₄Co₃₆B₂₀", "nominal_atomic_percent": {"B": 20.0, "Co": 36.0, "Fe": 44.0}, "how_its_cells_were_made": "The learned potential PET-OMat-S 1.0 cooled 4 melts of about 100 atoms (starting temperature 2300 to 2900 K) at 64 to 80 K/ps, with its pressure corrected to DFT's, to 45% of their starting temperature, and then to 300 K in a few ps. VASP, in r²SCAN at one k-point, with collinear spin from a ferromagnetic start, then relaxed each glass's atoms and volume at 0 K. So fast a quench leaves more disorder than a real glass has, and the composition may really crystallise or unmix.", "cell": "Number 3 of 4. One cell's values scatter about the glass's.", "atoms_in_the_cell": {"B": 20, "Co": 36, "Fe": 44}, "structure": {"method": "A learned potential's quench, relaxed in r²SCAN by VASP.", "cubic_cell_side_angstrom": 10.079, "positions_angstrom": {"B": [[1.56, 2.38, 9.88], [1.81, 4.82, 2.21], [4.67, 3.44, 4.31], [3.4, 4.28, 7.05], [4.21, 5.31, 10.05], [5.7, 8.57, 6.47], [6.65, 2.37, 7.62], [9.24, 0.4, 4.58], [3.48, 9.51, 3.91], [1.81, 2.13, 3.97], [5.77, 6.25, 2.71], [0.54, 5.63, 5.4], [4.47, 3.85, 1.03], [7.4, 5.74, 5.93], [7.47, 6.38, 9.17], [7.55, 3.65, 3.8], [9.8, 9.08, 5.45], [9.12, 4.21, 3.17], [7.25, 9.16, 7.45], [7.83, 8.78, 1.4]], "Co": [[6.32, 10.06, 0.55], [7.02, 7.18, 7.26], [0.9, 4.02, 3.87], [9.75, 6.64, 9.48], [8.39, 4.64, 9.68], [3.39, 7.78, 7.61], [0.15, 2.21, 5.49], [5.36, 6.41, 8.81], [5.76, 4.18, 2.73], [2.28, 6.16, 3.63], [8.91, 4.42, 5.26], [5.64, 2.17, 1.36], [9.87, 9.79, 9.01], [9.96, 4.71, 1.36], [0.97, 6.71, 7.34], [6.32, 4.34, 5.16], [3.8, 9.56, 0.49], [2.59, 5.82, 5.98], [3.46, 1.97, 0.5], [5.01, 0.1, 2.45], [0.66, 1.7, 8.09], [2.51, 4.17, 0.44], [8.18, 6.73, 1.25], [1.3, 0.42, 0.59], [1.04, 4.08, 6.75], [7.63, 2.29, 5.7], [3.26, 3.35, 2.8], [2.91, 3.6, 5.21], [1.54, 6.57, 1.08], [1.46, 9.24, 6.94], [7.61, 0.7, 8.62], [3.59, 7.34, 0.12], [4.38, 5.5, 4.26], [8.93, 2.23, 3.57], [6.12, 0.63, 6.6], [7.83, 8.4, 9.41]], "Fe": [[4.9, 2.79, 6.45], [9.51, 2.44, 10.0], [5.0, 1.28, 8.77], [3.87, 1.44, 4.54], [4.83, 3.77, 8.8], [2.67, 0.34, 8.68], [7.89, 3.26, 1.72], [1.07, 2.67, 1.83], [7.56, 0.31, 3.06], [4.36, 7.84, 2.86], [9.02, 5.58, 7.43], [2.76, 2.85, 8.29], [6.87, 4.54, 7.68], [1.96, 8.4, 2.61], [9.0, 0.52, 6.75], [8.81, 3.0, 7.63], [6.83, 8.09, 3.03], [0.66, 4.37, 9.04], [7.68, 5.72, 3.34], [2.22, 1.6, 6.33], [2.76, 0.82, 2.47], [7.02, 2.69, 9.64], [3.62, 7.81, 5.2], [0.26, 0.55, 2.7], [5.91, 7.61, 0.82], [5.45, 9.54, 4.59], [5.33, 8.91, 8.62], [9.29, 8.25, 7.39], [8.62, 0.55, 0.91], [6.29, 5.07, 0.58], [1.57, 10.07, 4.64], [8.91, 7.0, 5.29], [2.81, 5.62, 8.52], [3.88, 9.93, 6.55], [7.66, 9.09, 5.34], [9.99, 8.42, 1.06], [1.59, 8.19, 9.27], [10.07, 6.26, 3.19], [6.12, 2.04, 3.85], [1.14, 7.65, 5.1], [4.86, 5.76, 6.64], [3.9, 5.72, 1.9], [9.26, 8.57, 3.33], [6.08, 7.06, 4.93]]}}, "density": {"method": "The volume that VASP's r²SCAN gave after the learned potential's quench.", "known_error": "Against 31 measured amorphous metals it was 3% high on average, and its root-mean-square error in a change was 9%.", "g_per_cm3": 7.78}}